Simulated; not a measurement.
{"formula": "LaSc2Zn3", "space_group": "P4/mmm", "property": "magnetic ordering temperature, exchange couplings and magnons", "method": {"name": "r²SCAN linear response, with a classical Monte Carlo", "program": "The DFT code and UppASD 6.0.2"}, "notes": ["The spins are turned slightly, with all the electrons free to relax, and the energy is mapped on E = −Σ J e·e over pairs of unit vectors, so a positive J favours parallel spins.", "The model leaves out anisotropy, which can hold a collinear order against a small gain.", "The Curie–Weiss temperature is much rougher than an ordering temperature, and can have the wrong sign where couplings compete.", "A coupling's neighbours are the number of such pairs that an atom of its first site has, on average."], "caution": "Some of these results are doubtful; see the notes after them.", "values": {"curie_temperature_K": null, "mean_field_temperature_K": null, "curie_weiss_temperature_K": 61, "model_keeps_the_order": false, "magnon_bandwidth_meV": null, "mean_spins_with_what_they_induce_μB": {"La": 0.5}, "chief_couplings": [{"pair": "La–La", "distance_Å": 3.43, "neighbours": 4, "J_meV": 5.55}, {"pair": "La–La", "distance_Å": 4.86, "neighbours": 4, "J_meV": -3.13}, {"pair": "La–La", "distance_Å": 6.87, "neighbours": 4, "J_meV": 1.3}, {"pair": "La–La", "distance_Å": 7.68, "neighbours": 8, "J_meV": -0.34}, {"pair": "La–La", "distance_Å": 9.71, "neighbours": 4, "J_meV": 0.48}, {"pair": "La–La", "distance_Å": 10.86, "neighbours": 8, "J_meV": -0.24}, {"pair": "La–La", "distance_Å": 13.09, "neighbours": 16, "J_meV": 0.03}]}, "structure": {"cell": {"a": 3.434, "c": 10.601}, "sites": [["La", "1a", 0, 0, 0], ["Sc", "2g", 0, 0, 0.3471], ["Zn", "1d", 0.5, 0.5, 0.5], ["Zn", "2h", 0.5, 0.5, 0.2056]], "relaxed_in": "r²SCAN", "starting_structure": "a calculated one from the Alexandria database"}, "ground_state": {"method": "r²SCAN", "program": "dft", "energy_above_hull_meV_per_atom": 29, "magnetic_order": "ferromagnetic", "kind_of_order_is_decided_in_this_method": false}, "notes_on_the_results": {"notes": ["No d or f shell in it has a moment of over 0.25 μB, so the model takes the atoms with the largest moments for its spins. Such moments needn't act as rigid spins, so its temperatures may be far off.", "In this calculation it is a metal.", "All of one atom's couplings add up to: La +15.7 meV. The model fades them out between 12 and 24 Å, and each sum is of the faded ones, though the chief couplings are given whole.", "Cooled in UppASD, the model ends in another collinear order, 3.4 meV per spin below this order. That gain is 30.0% of the cooled state's energy. In that state the La–La pairs at 3.43 Å that are parallel in this order have a mean cosine of 0.00, and the La–La pairs at 4.86 Å that are parallel in this order have a mean cosine of −1.00.", "In a classical Monte Carlo (UppASD) the cooled state orders at 55 K, against 87 K in mean field. Since that state isn't the collinear order that was calculated, neither of its temperatures is given as a value. Couplings from small turns may not hold so far from the calculated order, so they suggest only that turning some spins would lower it. Moments this small change their size as they turn, which the model leaves out, so the temperatures may be wrong by a factor of two or more.", "The response is on a k-mesh of 980 points, with a smearing of 0.1 eV.", "A metal's distant couplings converge slowly. In our test on 142 metals of up to 16 atoms, by the force theorem, a k-mesh 1.5 times as fine, with the couplings faded out by 36 Å, changed the mean-field temperature by a median 1%. It changed those stiffnesses and magnon speeds that we would give as values by a median 3%, and one in ten by over 14%, and it reversed the order's stability against small turns in 9 of the metals.", "The remaining notes are on the crystal's structure and ground state.", "The magnetic order is undecided, since the lowest states are too close to rank with confidence. DFT often gives a metal weak moments that the real one lacks, so this one's may not be real."]}, "run_times": {"this_property": ["r²SCAN single point (6 atoms, 128 k-points, spin-polarised, light settings): 9 s on 4 vCPUs (AMD EPYC).", "r²SCAN single point with exchange couplings (6 atoms, 980 k-points, spin-polarised): 12 min on 8 vCPUs (Intel Xeon).", "UppASD, classical Heisenberg Monte Carlo temperature scan with the model's ground state (1 spin and 230 couplings per cell, supercells of some thousands of spins): 4.7 min on 2 vCPUs (AMD EPYC).", "Together these used 1.7 vCPU-hours."]}}